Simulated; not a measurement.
{"formula": "Ti3Pd2Al2", "space_group": "R-3m", "property": "electric field gradients and quadrupole couplings", "method": {"name": "r²SCAN", "program": "our DFT code", "known_error": "In our tests on 74 crystals, none a known magnet or with a U, 83 quadrupole couplings lay typically 10% from the measured ones, but small ones can be far off, and in four salts with nearly degenerate d orbitals Fe's Mössbauer splittings were mostly 1.6 to 3 times too large."}, "notes": ["The gradients are for atoms at rest. Vzz is the tensor's principal value of largest size. A coupling is the size of eQVzz/h, for the isotope's tabulated quadrupole moment Q (Stone, IAEA, INDC(NDS)-0833, 2021). A site's number counts its element's sites in the structure's order.", "The gradient at Pd is what is left of large parts that cancel. In our repeats of gradients over 0.3 × 10²¹ V/m² that passed our other checks, our DFT code's and VASP's sizes differed by over a quarter at 3 of 36 sites of Pd and 12 of 55 of Pt.", "The gradients are those of the magnetic state, whose order, uneven filling of the orbitals or slight distortion can give a site a gradient or an asymmetry that the structure's symmetry forbids. Where it makes a site's atoms differ, the largest is given. An NQR line leaves out the hyperfine field of that order, which would split it.", "The remaining notes are on the crystal's structure and ground state.", "r²SCAN can give a metal moments that are too large, or that the real one lacks, and can choose the wrong order."], "caution": "Some of these results are doubtful; see the notes after them.", "values": {"sites": {"Ti1": {"Vzz_1e21_V_per_m2": -1.8, "asymmetry": 0.0, "isotope": "49Ti", "quadrupole_coupling_size_MHz": 10.7, "highest_NQR_line_MHz": 2.3}, "Ti2": {"Vzz_1e21_V_per_m2": -1.18, "asymmetry": 0.0, "isotope": "49Ti", "quadrupole_coupling_size_MHz": 7.04, "highest_NQR_line_MHz": 1.51}, "Pd": {"Vzz_1e21_V_per_m2": 3.85, "asymmetry": 0.0, "isotope": "105Pd", "quadrupole_coupling_size_MHz": 61.4, "highest_NQR_line_MHz": 18.4}, "Al": {"Vzz_1e21_V_per_m2": 1.88, "asymmetry": 0.0, "Vzz_axis": "along c (towards a neighbouring Pd)", "isotope": "27Al", "quadrupole_coupling_size_MHz": 6.68, "highest_NQR_line_MHz": 2.0}}}, "structure": {"cell": {"a": 4.432, "c": 19.456}, "sites": [["Ti", "3a", 0, 0, 0], ["Ti", "6c", 0, 0, 0.1436], ["Pd", "6c", 0, 0, 0.2791], ["Al", "6c", 0, 0, 0.4208]], "relaxed_in": "r²SCAN", "starting_structure": "a calculated one from the Alexandria database"}, "ground_state": {"method": "r²SCAN", "program": "our DFT code", "energy_above_hull_meV_per_atom": 32, "magnetic_order": "ferromagnetic"}, "notes_on_the_results": {"notes": ["By Löwdin's projections, Al's p orbital along the axis of Vzz holds 0.81 electrons, and the two across it 0.94 each on average. These counts move charge from anions to cations, so they compare only between sites with like neighbours, and to about 0.03 electron. In our tests an imbalance of under 0.2 electron followed the gradient poorly.", "At Ti1, Ti2 and Pd, a coarser mesh of k-points may change the gradient by up to a quarter, or by 0.04 × 10²¹ V/m² where it is small."]}, "run_times": {"this_property": ["Our DFT code, r²SCAN single point with electric field gradients, 2 runs (7 atoms, spin-polarised): 25 s (1,568 k-points) and 59 s (4,000 k-points) on 16 vCPUs (Intel Xeon).", "Our DFT code, r²SCAN single point (7 atoms, 864 k-points, spin-polarised): 36 s on 4 vCPUs (Intel Xeon).", "Together these used 25 vCPU-minutes."]}}